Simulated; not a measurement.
{"formula": "CuSbS2", "space_group": "Pnma", "property": "point defect", "of": {"defect": "interstitial S"}, "method": {"name": "DD-RSH-CAM supercell at one k-point, with the atoms held where r²SCAN+rVV10 left them after a search in PBEsol, and corrected for its size", "program": "VASP 6.6.1, with our DFT code for the band gap and the permittivities, our DFT code for the step to the valence-band top, and pydefect 0.10.1 for the correction", "known_error": "This sort of defect wasn't checked systematically, but donors' levels deeper than 0.1 eV were 0.4 eV from measured ones on average, and anion vacancies' 0.2 eV. Any check of this hybrid's levels against measurement, here or in the notes, used r²SCAN's step from the supercell's highest filled level to the valence-band top. None was repeated with the hybrid's own step, which is used here. That step is calculated in our DFT code, and is taken to be the same in VASP."}, "notes": ["Charges from +2 to −2 were calculated, in a supercell of 64 atoms whose images lie 9.7 Å apart. There, at one mean-value k-point, away from Γ, VASP relaxed 16 defect structures with PBEsol, and then, with r²SCAN+rVV10, the best at each charge that the defect held. A relaxation stops, often at its first step in the second functional, once it is predicted to gain under 4 meV more in the first or 8 meV in the second, and that gain is counted. One that runs out of steps may have up to 50 meV left. The size correction (after Kumagai and Oba) uses a static permittivity of 15 to 38 by axis.", "Each charge's spin was chosen in PBEsol, at a k-point that splits degenerate levels, so a higher one may be the true one. Only its likeliest places were calculated, so a lower one may have been missed. Only the nearest neighbours are listed, so longer bonds may be left out.", "The remaining notes are on the crystal's structure and ground state.", "r²SCAN+rVV10 puts Cu's and Ag's filled d levels too high, so such a compound's gap is typically 0.6 to 1.1 eV too narrow, and can close."], "caution": "Some of these results are doubtful; see the notes after them.", "values": {"host_band_gap_eV": 1.78, "stable_charges": [1, 0, -2], "transition_levels": [{"charges": "+1/0", "above_valence_band_eV": 0.56, "below_conduction_band_eV": 1.22}, {"charges": "0/-2", "above_valence_band_eV": 1.24, "below_conduction_band_eV": 0.54}]}, "structure": {"cell": {"a": 6.045, "b": 3.772, "c": 14.41}, "sites": [["Cu", "4c", 0.2458, 0.25, 0.1736], ["Sb", "4c", 0.2738, 0.25, 0.9364], ["S", "4c", 0.1216, 0.25, 0.3224], ["S", "4c", 0.378, 0.25, 0.5986]], "relaxed_in": "r²SCAN+rVV10", "starting_structure": "a measured one from the Crystallography Open Database"}, "ground_state": {"method": "r²SCAN+rVV10", "program": "our DFT code", "energy_above_hull_meV_per_atom": 2, "magnetic_order": "none"}, "notes_on_the_results": {"notes": ["VASP then ran DD-RSH-CAM on five of the defect's structures and on the perfect cell, with the atoms held. Those are the states that were stable in r²SCAN or might become so, and the hybrid hasn't tested any other charge. The valence-band top is the perfect cell's highest level, moved by DD-RSH-CAM's own step from its k-point to the true top, and the gap of 1.8 eV is DD-RSH-CAM's by our DFT code. These values leave out spin–orbit coupling, which hardly changes the ground state's gap. The step from the perfect cell's highest filled level to the valence-band top is 0.07 eV, by two DD-RSH-CAM runs in our DFT code on r²SCAN+rVV10's structures: the perfect supercell at its one k-point, and the crystal's own cell on a k-mesh. Having only one k-point shifts that level, usually downwards through the exact exchange, and counting the step from it cancels that error. DD-RSH-CAM's share of exact exchange falls from 100% at short range to 8% at long range, which is the inverse of the crystal's electronic permittivity, and is half way between at 0.4 Å. In our tests DD-RSH-CAM gives Cu₂O its measured gap, but makes those of CuCl, CuBr and CuI 0.5 to 0.8 eV too wide.", "As the Fermi level rises through the gap, the defect's charge goes from +1 to 0, then −2. (+1/0) lies 0.56 eV above the valence-band top and 1.22 eV below the conduction-band bottom. (0/−2) lies 1.24 eV above the valence-band top and 0.54 eV below the conduction-band bottom. It takes more than one electron at once (negative U), and there the charge −1 lies 0.32 eV higher.", "Counting from the valence-band top, the study from r²SCAN+rVV10's energies, in HSE06's gap of 1.6 eV, has (0/−2) at 1.03 eV. That puts (0/−2) 0.59 eV below HSE06's conduction-band bottom.", "At a charge of −2, it has 2 Cu at 2.28 Å, 1 Sb at 2.40 Å and 1 S at 2.72 Å, and 3 S atoms have moved 0.6 to 0.7 Å away from it. At a charge of 0, it has 1 S at 2.02 Å and 1 Cu at 2.24 Å, and one S atom has moved 1.1 Å away from it. At a charge of +1, with one unpaired electron and 78% of the atoms' spin on one Cu, it has 1 S at 2.01 Å, and one S atom has moved 0.9 Å away from it.", "At a charge of +2, DD-RSH-CAM leaves a force of 0.9 eV/Å, net of any in the perfect cell, on an atom of a localised state that misses being stable by 0.34 eV, so that state might gain up to some tenths of an eV by relaxing.", "The remaining notes are on the crystal's structure and ground state.", "Learned potentials relaxed some other structures of this formula and put them higher, and DFT didn't calculate them, so one may still be lower."]}, "run_times": {"this_property": ["Our DFT code, r²SCAN DFPT permittivity and Born charges with their ground state (16 atoms, 80 k-points, further k-points of its own for the field's response): 79 s on 16 vCPUs (AMD EPYC).", "Our DFT code, RPA@r²SCAN dielectric matrix at one q-point with its ground state (16 atoms, 4 k-points, 1,371 empty bands, 150 eV screening cutoff): 2.5 min on 16 vCPUs (Intel Xeon).", "Our DFT code, DD-RSH-CAM single point (16 atoms, 64 k-points): 3.9 min on 16 vCPUs (AMD EPYC).", "Our DFT code, DD-RSH-CAM's screened stand-in single point with band energies (16 atoms, 64 k-points, bands at 4 k-points): 4.3 min on 16 vCPUs (AMD EPYC).", "Our DFT code, r²SCAN single point, 2 runs (16 atoms): 13 s (30 k-points) and 25 s (120 k-points) on 4 vCPUs (Intel Xeon).", "Our DFT code, r²SCAN single point with band energies (16 atoms, 30 k-points, bands at 56 k-points): 8 s on 16 vCPUs (AMD EPYC).", "Our DFT code, r²SCAN single point with band energies, 5 runs (16 atoms): from 12 s (30 k-points, bands at 15 k-points) to 23 s (30 k-points, bands at 29 k-points) on 4 vCPUs, summing to 89 s.", "Our DFT code, HSE06 single point with band energies (16 atoms, 64 k-points, bands at 4 k-points): 4.4 min on 16 vCPUs (AMD EPYC).", "Our DFT code, r²SCAN DFPT Γ-point phonons, permittivity and Born charges with their ground state (16 atoms, 80 k-points, further k-points of its own for the field's response): 1.9 min on 16 vCPUs (AMD EPYC).", "pydefect, finite-size charge corrections, 19 runs: 2 to 3 s each on 4 vCPUs, summing to 52 s.", "Our DFT code, DD-RSH-CAM single point of the perfect supercell for the step to the valence-band top (64 atoms, 1 k-point): 59 s on 16 vCPUs (Intel Xeon).", "Our DFT code, DD-RSH-CAM single point with band edges for the step to the valence-band top (16 atoms, 56 k-points): 66 s on 16 vCPUs (Intel Xeon).", "Its runs, timed or not, include those on the perfect crystal, and the semilocal search for the defect's structures."]}}